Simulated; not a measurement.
{"formula": "Sc4TaFe19P12", "space_group": "Pm", "property": "magnetic ground state among collinear orders", "method": {"name": "r²SCAN", "program": "dft", "known_error": "On metals of V to Ni other than oxides and halides in our tests, it told rightly whether a magnet has a net moment or is an antiferromagnet in 82 of 96, made strong magnets' net moments 14% too large on average, and gave moments to 13 of 22 that have no magnetic order. Its competing phases and elements may have used any of our builds. Put on one zero, their energies agreed within 0.13 meV per atom in nine of ten, but about one magnetic run in fifty ended in another state."}, "notes": ["The moments are spins alone, and a site's is that within a sphere whose radius is about 0.4 of its atom's shortest bond.", "A label such as Sc2 counts that element's sites, in the structure's order.", "The values with spin–orbit coupling rest on a further run, with no atom moved and the spins started along c. All the others leave it out.", "Moments that are too large can reverse the polarisation's sign, as they do in iron.", "In our tests r²SCAN made most magnetic metals' net moments too large, a few by over half. A weak moment can be several times too large, and even a large one may not be real.", "In square sheets of Fe in tetrahedra, r²SCAN gives moments that are too large, and often a gap. Real crystals with such sheets are mostly metals, with smaller moments or, as in FeSe and LiFeAs, no magnetic order."], "caution": "Some of these results are doubtful; see the notes after them.", "structure": {"cell": {"a": 10.365, "b": 3.559, "c": 12.146, "beta": 91.79}, "sites": [["Sc", "1a", 0, 0, 0], ["Sc", "1a", 0.3352, 0, 0.5036], ["Sc", "1b", 0.4843, 0.5, 0.0809], ["Sc", "1b", 0.8173, 0.5, 0.5764], ["Ta", "1a", 0.2045, 0, 0.7779], ["Fe", "1a", 0.0332, 0, 0.4846], ["Fe", "1a", 0.1302, 0, 0.2736], ["Fe", "1a", 0.2913, 0, 0.9903], ["Fe", "1a", 0.453, 0, 0.7284], ["Fe", "1a", 0.4973, 0, 0.2852], ["Fe", "1a", 0.6271, 0, 0.4653], ["Fe", "1a", 0.6899, 0, 0.9725], ["Fe", "1a", 0.8098, 0, 0.7791], ["Fe", "1a", 0.8715, 0, 0.2236], ["Fe", "1b", -0.0017, 0.5, 0.8016], ["Fe", "1b", 0.1266, 0.5, 0.6104], ["Fe", "1b", 0.1893, 0.5, 0.1118], ["Fe", "1b", 0.3261, 0.5, 0.2996], ["Fe", "1b", 0.3797, 0.5, 0.8588], ["Fe", "1b", 0.5279, 0.5, 0.5963], ["Fe", "1b", 0.6241, 0.5, 0.7941], ["Fe", "1b", 0.6911, 0.5, 0.3052], ["Fe", "1b", 0.786, 0.5, 0.0949], ["Fe", "1b", 0.9486, 0.5, 0.358], ["P", "1a", 0.3107, 0, 0.1698], ["P", "1a", 0.4845, 0, 0.9099], ["P", "1a", 0.6402, 0, 0.6484], ["P", "1a", 0.6633, 0, 0.1615], ["P", "1a", 0.8225, 0, 0.4063], ["P", "1a", 0.9914, 0, 0.6723], ["P", "1b", 0.1581, 0.5, 0.4186], ["P", "1b", 0.1826, 0.5, 0.9315], ["P", "1b", 0.3411, 0.5, 0.6764], ["P", "1b", 0.5062, 0.5, 0.418], ["P", "1b", 0.8162, 0.5, 0.9073], ["P", "1b", 0.9968, 0.5, 0.175]], "relaxed_in": "r²SCAN", "starting_structure": "a calculated one from the Materials Project"}, "values": {"magnetic_order": "ferrimagnetic", "kind_of_order_is_decided_in_this_method": true, "net_moment_μB_per_formula_unit": 3.76, "magnetisation_T": 0.098, "site_moments_μB": {"Sc2": -0.04, "Sc3": -0.03, "Sc4": -0.04, "Fe1": -2.35, "Fe2": 2.66, "Fe3": -0.65, "Fe4": -0.71, "Fe5": 2.53, "Fe6": 1.46, "Fe7": -2.07, "Fe8": 2.33, "Fe9": -2.05, "Fe10": 2.16, "Fe11": -2.23, "Fe12": -0.96, "Fe13": 2.34, "Fe14": 0.67, "Fe15": -0.23, "Fe16": 2.81, "Fe17": 2.82, "Fe18": -2.35, "Fe19": -2.06, "P2": 0.03, "P5": 0.04, "P12": 0.06}, "spin_polarisation_at_fermi_level_percent": -10, "with_spin_orbit": {"sizes_of_spin_moments_μB": {"Fe": {"from": 0.23, "to": 2.82}}, "net_spin_moment_μB_per_formula_unit": 3.78}, "without_it_on_the_same_k_points": {"sizes_of_spin_moments_μB": {"Fe": {"from": 0.23, "to": 2.82}}, "net_spin_moment_μB_per_formula_unit": 3.78}, "list_of_orders": [{"order": "spins opposed in none of the Fe1–Fe19 pairs at 2.46 Å, all of the Fe19–Fe9 pairs at 2.56 Å, none of the Fe5–Fe6 pairs at 2.58 Å, none of the Fe1–Fe2 pairs at 2.60 Å, all of the Fe16–Fe4 pairs at 2.62 Å and all of the Fe12–Fe13 pairs at 2.63 Å", "energy_meV_per_magnetic_atom": -28}, {"order": "the ground state's order (spins opposed in none of the Fe1–Fe19 pairs at 2.46 Å, none of the Fe19–Fe9 pairs at 2.56 Å, none of the Fe5–Fe6 pairs at 2.58 Å, all of the Fe1–Fe2 pairs at 2.60 Å, all of the Fe16–Fe4 pairs at 2.62 Å and all of the Fe12–Fe13 pairs at 2.63 Å)", "energy_meV_per_magnetic_atom": -24}, {"order": "spins opposed in none of the Fe1–Fe19 pairs at 2.46 Å, all of the Fe19–Fe9 pairs at 2.56 Å, none of the Fe5–Fe6 pairs at 2.58 Å, none of the Fe1–Fe2 pairs at 2.60 Å, none of the Fe16–Fe4 pairs at 2.62 Å and all of the Fe12–Fe13 pairs at 2.63 Å", "energy_meV_per_magnetic_atom": -24}, {"order": "spins opposed in none of the Fe1–Fe19 pairs at 2.46 Å, none of the Fe19–Fe9 pairs at 2.56 Å, all of the Fe5–Fe6 pairs at 2.58 Å, none of the Fe1–Fe2 pairs at 2.60 Å, all of the Fe16–Fe4 pairs at 2.62 Å and all of the Fe12–Fe13 pairs at 2.63 Å", "energy_meV_per_magnetic_atom": 0}, {"order": "spins opposed in all of the Fe1–Fe19 pairs at 2.46 Å, none of the Fe19–Fe9 pairs at 2.56 Å, all of the Fe5–Fe6 pairs at 2.58 Å, none of the Fe1–Fe2 pairs at 2.60 Å, all of the Fe16–Fe4 pairs at 2.62 Å and none of the Fe12–Fe13 pairs at 2.63 Å", "energy_meV_per_magnetic_atom": 63}]}, "ground_state": {"method": "r²SCAN", "program": "dft", "energy_above_hull_meV_per_atom": 0}, "notes_on_the_results": {"notes": ["By their coarse meshes of k-points, the list's energies can be several meV off.", "The polarisation is averaged over about 0.1 eV, and is negative since it favours the minority spin.", "Spins are parallel out to 2.49 Å, and opposed in all of the Fe14–Fe4 pairs at 2.52 Å and in none of the Fe1–Fe11 pairs at 2.52 Å. That leaves out the Fe atoms with smaller moments.", "This is the lowest state found from 73 collinear starts. The list's distances and energies, per magnetic atom, are from rougher runs with fewer k-points, on one structure from earlier in the search, far from the final one. With the two compared states relaxed and with the full k-points, this state lies 54 meV per magnetic atom below parallel spins. The order that is lowest in the list ends 6.5 meV per magnetic atom above this one. The list leaves out further states, from −15.8 up. The atoms that count as magnetic here are 95% of the Fe.", "This order ends lower than in the list, after a relaxation that shifts atoms by up to 0.14 Å."]}}